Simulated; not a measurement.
{"material": "amorphous Si₀.₈Mg₀.₂O₁.₈ on SiGe", "family": "amorphous insulators on silicon, germanium and other cubic channels", "design": {"channel": "SiGe", "host": "Si", "guest": "Mg", "share": 0.2, "nitrogen": 0}, "what": "one periodic stack of amorphous Si₀.₈Mg₀.₂O₁.₈ and SiGe(001), with two interfaces", "formula": "Mg10Ge44O106Si84", "method": "A stack is periodic, with two abrupt interfaces on SiGe(001), and has no native oxide, interlayer, hydrogen or fixed charge. The insulator has just enough extra anions to take the electrons of the faces' cut bonds. The channel is an unstrained, ordered cell of eight atoms, and not a random alloy. The insulator was melted and quenched between the faces by the learned potential PET-MAD, with every mass set to 25 u, under restraints that keep the channel whole, its back bonds free of anions, the anions apart and the film unpolarised. Then r²SCAN relaxed it for up to about eight steps at one k-point, with the channel's inner planes held, and lined up the two sides by the potentials at their atoms. The insulator's edges are medians over 6 cells of the glass alone, which PET-MAD quenched and r²SCAN relaxed. They are from PBE0 with 1/ε∞ of exact exchange, in one snapshot of PET-MAD's zero-point and 300 K vibrations. The channel's edges are HSE06's at r²SCAN's lattice, with the valence edge raised as spin–orbit coupling raises r²SCAN's. The code is our DFT code, but for the channel's lattice and spin–orbit shift and the glass's ε∞, which are VASP's.", "check_against_measurements": {"summary": "This method failed its check, against internal photoemission from one group on 12 channels and photoemission from seven groups on silicon. Between channels, a change in the insulator's conduction edge over the channel's valence edge was 0.68 eV off (root mean square), where 0.5 was allowed and predicting no change gives 0.70. A change of insulator was 0.69 eV off for electrons, against 0.64, and 0.87 for holes, against 0.92. Without silica, both were about twice as far off as predicting no change. Against internal photoemission, the conduction edges of insulators other than silica lay 0.5 eV too low on silicon, on average, and 0.5 eV too high on germanium. Barriers for holes were 0.7 eV too high on average, and Al₂O₃'s and HfO₂'s on silicon 0.9 to 2.3 eV too high. Nine of the alloy channels weren't compared, SiGe among them. The channel's gap, which the barrier for electrons subtracts, is unchecked, as are the density, the permittivity and the bonds.", "properties": {}}, "caveats": ["The potential feels no long-range field, and it sets where the ions near the interface end up, and so the interface's dipole. Melting eight pairs again in r²SCAN moved their mean barriers by up to 0.7 eV, and the standard errors leave that out.", "A stack has a gap if r²SCAN gives it over 0.3 eV at its one k-point. The others are averaged in, and the mean is unsound if they are the majority.", "By our own rule, a cell is partly crystallised if its cations' strongest Bragg peak is over half a perfect crystal's. Glassy ones have 0.15 to 0.4 of it, and some lie between.", "The hybrid's gaps of these glasses can miss those of real films by about 2 eV either way. Silica's is 9.9 eV against a measured 8.9 (Afanas'ev and Stesmans, 2000)."], "this_stack": {"electron_barrier_ev": 3.671, "hole_barrier_ev": 4.155, "r2scan_gap_at_one_k_point_ev": 0.614}, "mean_of_all_stacks": {"electron_barrier_ev": 2.839, "hole_barrier_ev": 4.987, "percent_with_a_gap": 90.0}, "partly_crystallised": false, "strongest_bragg_peak_of_the_cations": 0.165, "mean_atom_of_the_channel_faces": {"bonds_to_insulator_anions": 2.062, "bonds_to_insulator_cations": 0.062, "bonds_along_the_face": 0.0, "share_with_under_four_bonds": 0.0}, "largest_force_left_ev_angstrom": 0.634, "quench_ps": 14.1, "structure_from_learned_potential": {"lattice_angstrom": [[11.106, 0.0, 0.0], [0.0, 11.106, 0.0], [0.0, 0.0, 32.293]], "sites_fractional": [["Si", 0.0569, 0.0197, 0.4318], ["Ge", 0.2418, 0.255, 0.431], ["Si", 0.027, 0.509, 0.4248], ["Ge", 0.2311, 0.7277, 0.4233], ["Si", 0.5502, 0.0241, 0.428], ["Ge", 0.7618, 0.2423, 0.4252], ["Si", 0.5271, 0.5252, 0.4312], ["Ge", 0.7347, 0.7339, 0.4261], ["Si", 0.1262, 0.3729, 0.3826], ["Ge", 0.3914, 0.1304, 0.3918], ["Si", 0.1299, 0.8796, 0.3834], ["Ge", 0.3904, 0.6233, 0.386], ["Si", 0.6273, 0.3805, 0.3889], ["Ge", 0.9014, 0.1162, 0.3885], ["Si", 0.6259, 0.8752, 0.3842], ["Ge", 0.8837, 0.6226, 0.3866], ["Si", 0.0052, 0.2477, 0.3427], ["Ge", 0.2588, 0.0089, 0.3448], ["Si", 0.0028, 0.7527, 0.3435], ["Ge", 0.2526, 0.503, 0.3433], ["Si", 0.5065, 0.2542, 0.3455], ["Ge", 0.7563, 0.003, 0.3446], ["Si", 0.504, 0.753, 0.3428], ["Ge", 0.7496, 0.5025, 0.3443], ["Si", 0.1223, 0.125, 0.3009], ["Ge", 0.3778, 0.375, 0.3009], ["Si", 0.1223, 0.625, 0.3009], ["Ge", 0.3778, 0.875, 0.3009], ["Si", 0.6223, 0.125, 0.3009], ["Ge", 0.8778, 0.375, 0.3009], ["Si", 0.6223, 0.625, 0.3009], ["Ge", 0.8778, 0.875, 0.3009], ["Si", 0.0027, 0.0, 0.2579], ["Ge", 0.2472, 0.25, 0.2579], ["Si", 0.0027, 0.5, 0.2579], ["Ge", 0.2472, 0.75, 0.2579], ["Si", 0.5027, 0.0, 0.2579], ["Ge", 0.7472, 0.25, 0.2579], ["Si", 0.5027, 0.5, 0.2579], ["Ge", 0.7472, 0.75, 0.2579], ["Si", 0.1223, 0.375, 0.2149], ["Ge", 0.3778, 0.125, 0.2149], ["Si", 0.1223, 0.875, 0.2149], ["Ge", 0.3778, 0.625, 0.2149], ["Si", 0.6223, 0.375, 0.2149], ["Ge", 0.8778, 0.125, 0.2149], ["Si", 0.6223, 0.875, 0.2149], ["Ge", 0.8778, 0.625, 0.2149], ["Si", 0.0027, 0.25, 0.172], ["Ge", 0.2472, 0.0, 0.172], ["Si", 0.0027, 0.75, 0.172], ["Ge", 0.2472, 0.5, 0.172], ["Si", 0.5027, 0.25, 0.172], ["Ge", 0.7472, 0.0, 0.172], ["Si", 0.5027, 0.75, 0.172], ["Ge", 0.7472, 0.5, 0.172], ["Si", 0.1223, 0.125, 0.129], ["Ge", 0.3778, 0.375, 0.129], ["Si", 0.1223, 0.625, 0.129], ["Ge", 0.3778, 0.875, 0.129], ["Si", 0.6223, 0.125, 0.129], ["Ge", 0.8778, 0.375, 0.129], ["Si", 0.6223, 0.625, 0.129], ["Ge", 0.8778, 0.875, 0.129], ["Si", 0.0012, 0.0005, 0.0843], ["Ge", 0.2577, 0.2424, 0.0863], ["Si", 0.001, 0.502, 0.0866], ["Ge", 0.2402, 0.7539, 0.0827], ["Si", 0.4995, 0.0035, 0.0842], ["Ge", 0.7486, 0.2482, 0.0849], ["Si", 0.4965, 0.5034, 0.087], ["Ge", 0.7461, 0.7531, 0.0847], ["Si", 0.122, 0.3649, 0.049], ["Ge", 0.3899, 0.1328, 0.0367], ["Si", 0.1028, 0.8666, 0.0377], ["Ge", 0.3807, 0.6291, 0.0402], ["Si", 0.6247, 0.3855, 0.0482], ["Ge", 0.8767, 0.1258, 0.0391], ["Si", 0.6145, 0.8765, 0.0412], ["Ge", 0.8936, 0.6405, 0.0427], ["Si", 0.0302, 0.2351, 0.0004], ["Ge", 0.2264, 0.0179, 0.0], ["Si", 0.0147, 0.711, 0.9781], ["Ge", 0.2481, 0.483, 0.0062], ["Si", 0.5059, 0.1956, 0.9735], ["Ge", 0.7343, 0.0063, 0.9974], ["Si", 0.5213, 0.7308, 0.9947], ["Ge", 0.7369, 0.5238, 0.0059], ["O", 0.2187, 0.4479, 0.7005], ["O", 0.8246, 0.1722, 0.7098], ["O", 0.2614, 0.3438, 0.4772], ["O", 0.8944, 0.8545, 0.7002], ["Si", 0.3783, 0.8459, 0.7116], ["Si", 0.1577, 0.0079, 0.8521], ["O", 0.1464, 0.2094, 0.7258], ["O", 0.6461, 0.4284, 0.529], ["O", 0.4161, 0.1616, 0.9356], ["O", 0.8598, 0.0011, 0.7591], ["O", 0.704, 0.8529, 0.9152], ["O", 0.4028, 0.2993, 0.8437], ["Si", 0.6136, 0.4161, 0.9344], ["O", 0.1256, 0.1365, 0.9827], ["O", 0.9089, 0.9783, 0.9148], ["O", 0.8739, 0.4216, 0.539], ["O", 0.2102, 0.2548, 0.655], ["O", 0.7604, 0.5874, 0.8271], ["Si", 0.8635, 0.0013, 0.7075], ["O", 0.6585, 0.1196, 0.4289], ["O", 0.4387, 0.1134, 0.7894], ["Si", 0.3611, 0.0446, 0.9116], ["O", 0.9968, 0.1734, 0.6008], ["O", 0.9758, 0.4799, 0.8183], ["Si", 0.7742, 0.9368, 0.793], ["O", 0.094, 0.7102, 0.6836], ["Si", 0.1532, 0.9704, 0.5732], ["O", 0.6267, 0.6243, 0.444], ["O", 0.369, 0.2835, 0.7226], ["O", 0.5884, 0.7453, 0.8436], ["Mg", 0.6085, 0.9063, 0.8697], ["Si", 0.6894, 0.1382, 0.696], ["O", 0.2551, 0.8995, 0.7333], ["O", 0.2414, 0.7613, 0.8043], ["Si", 0.5, 0.2369, 0.8138], ["O", 0.6287, 0.2095, 0.6586], ["Si", 0.2768, 0.3097, 0.6155], ["Si", 0.846, 0.5564, 0.6355], ["O", 0.8324, 0.8448, 0.5509], ["O", 0.611, 0.2455, 0.5812], ["O", 0.65, 0.3082, 0.9032], ["O", 0.4728, 0.9519, 0.7258], ["Si", 0.8447, 0.7487, 0.5143], ["O", 0.1825, 0.9881, 0.8009], ["Mg", 0.5074, 0.7449, 0.624], ["O", 0.274, 0.9982, 0.5983], ["Si", 0.073, 0.5076, 0.8543], ["Si", 0.8942, 0.0498, 0.8721], ["O", 0.4347, 0.847, 0.5737], ["O", 0.5411, 0.5185, 0.9127], ["O", 0.2051, 0.4492, 0.8504], ["Si", 0.5337, 0.0381, 0.7595], ["Mg", 0.3183, 0.7516, 0.5429], ["O", 0.1657, 0.8565, 0.542], ["Si", 0.5311, 0.6421, 0.7244], ["O", 0.27, 0.4541, 0.6139], ["O", 0.095, 0.6514, 0.8568], ["O", 0.5294, 0.9818, 0.4755], ["O", 0.7464, 0.5164, 0.599], ["O", 0.8271, 0.1744, 0.8798], ["O", 0.5002, 0.0523, 0.6183], ["Si", 0.2326, 0.3075, 0.7026], ["O", 0.9909, 0.7286, 0.5062], ["O", 0.7248, 0.993, 0.6873], ["O", 0.4465, 0.4859, 0.4704], ["Si", 0.9571, 0.0458, 0.6224], ["Mg", 0.7358, 0.7946, 0.6658], ["O", 0.9883, 0.5681, 0.9679], ["O", 0.1484, 0.7386, 0.9644], ["O", 0.2553, 0.0833, 0.8782], ["O", 0.9174, 0.6334, 0.7301], ["O", 0.8221, 0.2745, 0.475], ["O", 0.7786, 0.3573, 0.8344], ["Si", 0.3547, 0.4257, 0.5043], ["O", 0.2882, 0.968, 0.9493], ["O", 0.9806, 0.4457, 0.4665], ["O", 0.0406, 0.9343, 0.4727], ["O", 0.7413, 0.4515, 0.9572], ["O", 0.4101, 0.7217, 0.7346], ["O", 0.6141, 0.6506, 0.7656], ["Si", 0.0807, 0.2059, 0.5603], ["O", 0.2344, 0.6796, 0.5924], ["Si", 0.9914, 0.7509, 0.7162], ["Si", 0.3205, 0.5624, 0.5864], ["O", 0.4882, 0.5011, 0.721], ["O", 0.624, 0.1128, 0.9757], ["Si", 0.7375, 0.9184, 0.58], ["Si", 0.0493, 0.4533, 0.9452], ["O", 0.7887, 0.803, 0.4715], ["Mg", 0.9847, 0.2427, 0.7056], ["Si", 0.5726, 0.3068, 0.5381], ["Mg", 0.2458, 0.1346, 0.7687], ["O", 0.1956, 0.4636, 0.9548], ["O", 0.4314, 0.0645, 0.5421], ["O", 0.0513, 0.8147, 0.7576], ["O", 0.7811, 0.5041, 0.6795], ["Mg", 0.2887, 0.7915, 0.9357], ["O", 0.0553, 0.9404, 0.6089], ["O", 0.9754, 0.4978, 0.6284], ["O", 0.9784, 0.4117, 0.7102], ["O", 0.4574, 0.9643, 0.8889], ["O", 0.1434, 0.131, 0.4445], ["O", 0.8251, 0.0108, 0.6063], ["O", 0.4155, 0.2712, 0.6205], ["Mg", 0.0849, 0.5192, 0.6738], ["O", 0.3002, 0.5344, 0.5337], ["O", 0.3607, 0.8264, 0.6626], ["O", 0.3301, 0.4394, 0.7831], ["O", 0.6599, 0.9962, 0.5458], ["O", 0.6297, 0.9692, 0.7889], ["O", 0.588, 0.7028, 0.683], ["O", 0.8004, 0.4517, 0.7618], ["O", 0.1305, 0.6068, 0.4339], ["O", 0.8043, 0.9773, 0.8402], ["Mg", 0.4948, 0.6701, 0.893], ["Si", 0.2097, 0.7402, 0.8533], ["O", 0.4311, 0.3411, 0.5352], ["Si", 0.1804, 0.8583, 0.7739], ["O", 0.7755, 0.6261, 0.5247], ["O", 0.0259, 0.0673, 0.8528], ["O", 0.8505, 0.6986, 0.6386], ["Si", 0.559, 0.0592, 0.5176], ["O", 0.3214, 0.7078, 0.8822], ["O", 0.4554, 0.7537, 0.9516], ["O", 0.9941, 0.328, 0.9634], ["Si", 0.5371, 0.1945, 0.6206], ["Si", 0.0985, 0.8225, 0.498], ["O", 0.1142, 0.0739, 0.5421], ["O", 0.6187, 0.1857, 0.8368], ["O", 0.6333, 0.6405, 0.9915], ["O", 0.7774, 0.7936, 0.7918], ["O", 0.0168, 0.4568, 0.8971], ["O", 0.2052, 0.2674, 0.5741], ["O", 0.9041, 0.7858, 0.9584], ["O", 0.4553, 0.6043, 0.5914], ["Si", 0.7577, 0.5016, 0.5504], ["Si", 0.817, 0.8917, 0.9409], ["O", 0.6578, 0.8431, 0.6115], ["O", 0.1586, 0.8712, 0.8704], ["O", 0.5327, 0.3396, 0.9706], ["Mg", 0.2007, 0.7737, 0.6424], ["Si", 0.7199, 0.2598, 0.864], ["Si", 0.678, 0.6938, 0.8082], ["Si", 0.2788, 0.3562, 0.8217], ["Si", 0.4299, 0.3969, 0.7493], ["Si", 0.8313, 0.471, 0.8102], ["O", 0.2271, 0.7731, 0.4781], ["O", 0.2001, 0.2452, 0.8088], ["O", 0.5928, 0.1973, 0.5047], ["O", 0.9673, 0.0552, 0.673], ["Si", 0.4153, 0.9855, 0.5844], ["O", 0.6011, 0.1424, 0.7347], ["O", 0.5344, 0.3321, 0.7776], ["Si", 0.9231, 0.3516, 0.4996], ["Si", 0.8664, 0.4969, 0.72], ["O", 0.0251, 0.2678, 0.5199]]}, "structure_after_r2scan": {"lattice_angstrom": [[11.106, 0.0, 0.0], [0.0, 11.106, 0.0], [0.0, 0.0, 32.293]], "sites_fractional": [["Si", 0.0542, 0.0167, 0.4322], ["Ge", 0.2374, 0.2517, 0.4323], ["Si", 0.0247, 0.5033, 0.4251], ["Ge", 0.2255, 0.7223, 0.4248], ["Si", 0.5475, 0.0218, 0.4285], ["Ge", 0.7562, 0.2384, 0.4265], ["Si", 0.5252, 0.5204, 0.4314], ["Ge", 0.7287, 0.7326, 0.4271], ["Si", 0.125, 0.369, 0.383], ["Ge", 0.3896, 0.1313, 0.3933], ["Si", 0.1294, 0.8765, 0.3842], ["Ge", 0.3875, 0.6222, 0.3875], ["Si", 0.6263, 0.3766, 0.3893], ["Ge", 0.8988, 0.1167, 0.3896], ["Si", 0.6232, 0.8728, 0.3846], ["Ge", 0.8813, 0.6229, 0.3886], ["Si", 0.0033, 0.2459, 0.3426], ["Ge", 0.2581, 0.0072, 0.3453], ["Si", 0.0007, 0.7511, 0.344], ["Ge", 0.2508, 0.5009, 0.3436], ["Si", 0.5046, 0.2527, 0.3454], ["Ge", 0.7548, 0.0012, 0.3449], ["Si", 0.5013, 0.7509, 0.3428], ["Ge", 0.7488, 0.5011, 0.3446], ["Si", 0.1223, 0.125, 0.3009], ["Ge", 0.3778, 0.375, 0.3009], ["Si", 0.1223, 0.625, 0.3009], ["Ge", 0.3778, 0.875, 0.3009], ["Si", 0.6223, 0.125, 0.3009], ["Ge", 0.8778, 0.375, 0.3009], ["Si", 0.6223, 0.625, 0.3009], ["Ge", 0.8778, 0.875, 0.3009], ["Si", 0.0027, 0.0, 0.2579], ["Ge", 0.2472, 0.25, 0.2579], ["Si", 0.0027, 0.5, 0.2579], ["Ge", 0.2472, 0.75, 0.2579], ["Si", 0.5027, 0.0, 0.2579], ["Ge", 0.7472, 0.25, 0.2579], ["Si", 0.5027, 0.5, 0.2579], ["Ge", 0.7472, 0.75, 0.2579], ["Si", 0.1223, 0.375, 0.2149], ["Ge", 0.3778, 0.125, 0.2149], ["Si", 0.1223, 0.875, 0.2149], ["Ge", 0.3778, 0.625, 0.2149], ["Si", 0.6223, 0.375, 0.2149], ["Ge", 0.8778, 0.125, 0.2149], ["Si", 0.6223, 0.875, 0.2149], ["Ge", 0.8778, 0.625, 0.2149], ["Si", 0.0027, 0.25, 0.172], ["Ge", 0.2472, 0.0, 0.172], ["Si", 0.0027, 0.75, 0.172], ["Ge", 0.2472, 0.5, 0.172], ["Si", 0.5027, 0.25, 0.172], ["Ge", 0.7472, 0.0, 0.172], ["Si", 0.5027, 0.75, 0.172], ["Ge", 0.7472, 0.5, 0.172], ["Si", 0.1223, 0.125, 0.129], ["Ge", 0.3778, 0.375, 0.129], ["Si", 0.1223, 0.625, 0.129], ["Ge", 0.3778, 0.875, 0.129], ["Si", 0.6223, 0.125, 0.129], ["Ge", 0.8778, 0.375, 0.129], ["Si", 0.6223, 0.625, 0.129], ["Ge", 0.8778, 0.875, 0.129], ["Si", 0.0008, 0.002, 0.0853], ["Ge", 0.2532, 0.251, 0.0851], ["Si", 1.0, 0.5006, 0.0882], ["Ge", 0.2411, 0.7553, 0.0837], ["Si", 0.4996, 0.002, 0.086], ["Ge", 0.7444, 0.2468, 0.0835], ["Si", 0.4928, 0.5004, 0.0855], ["Ge", 0.7453, 0.7538, 0.0854], ["Si", 0.1199, 0.3792, 0.0466], ["Ge", 0.3867, 0.1282, 0.0398], ["Si", 0.0989, 0.8661, 0.0401], ["Ge", 0.3794, 0.6293, 0.0405], ["Si", 0.6204, 0.3841, 0.0434], ["Ge", 0.8764, 0.1246, 0.0399], ["Si", 0.614, 0.8765, 0.043], ["Ge", 0.8873, 0.631, 0.0451], ["Si", 0.0283, 0.2366, 0.0027], ["Ge", 0.2223, 0.0164, 0.0055], ["Si", 0.0024, 0.6882, 0.9865], ["Ge", 0.2192, 0.5251, 0.0005], ["Si", 0.5062, 0.1805, 0.979], ["Ge", 0.739, 0.9961, 0.9996], ["Si", 0.5238, 0.7308, 0.9977], ["Ge", 0.7366, 0.5249, 0.0047], ["O", 0.2078, 0.4359, 0.7018], ["O", 0.8077, 0.1568, 0.7126], ["O", 0.2586, 0.3423, 0.4785], ["O", 0.8855, 0.8432, 0.7027], ["Si", 0.3645, 0.8328, 0.7163], ["Si", 0.1439, 0.0069, 0.8564], ["O", 0.1324, 0.1994, 0.7276], ["O", 0.6437, 0.4111, 0.532], ["O", 0.4124, 0.1534, 0.9412], ["O", 0.8454, 0.9845, 0.7618], ["O", 0.7113, 0.838, 0.919], ["O", 0.3874, 0.2964, 0.8452], ["Si", 0.6014, 0.411, 0.9389], ["O", 0.1269, 0.1377, 0.9878], ["O", 0.9085, 0.9754, 0.9176], ["O", 0.8735, 0.4252, 0.5383], ["O", 0.1948, 0.2429, 0.6561], ["O", 0.7339, 0.568, 0.8319], ["Si", 0.8497, 0.9882, 0.7102], ["O", 0.6603, 0.1111, 0.4333], ["O", 0.425, 0.1024, 0.7935], ["Si", 0.3539, 0.0372, 0.9163], ["O", 0.9804, 0.1623, 0.602], ["O", 0.9586, 0.4853, 0.8187], ["Si", 0.7629, 0.9243, 0.7975], ["O", 0.0858, 0.6999, 0.6872], ["Si", 0.1328, 0.9536, 0.5746], ["O", 0.6257, 0.6179, 0.4447], ["O", 0.3564, 0.2708, 0.7235], ["O", 0.5702, 0.7301, 0.8504], ["Mg", 0.5998, 0.8884, 0.8777], ["Si", 0.6725, 0.1202, 0.6988], ["O", 0.2435, 0.8884, 0.7391], ["O", 0.2235, 0.7552, 0.8117], ["Si", 0.4841, 0.229, 0.8161], ["O", 0.6088, 0.1876, 0.6614], ["Si", 0.2626, 0.2938, 0.616], ["Si", 0.8351, 0.5448, 0.6378], ["O", 0.8225, 0.835, 0.5534], ["O", 0.5976, 0.2291, 0.5839], ["O", 0.6322, 0.3152, 0.9032], ["O", 0.4626, 0.9323, 0.7326], ["Si", 0.829, 0.7415, 0.5156], ["O", 0.1652, 0.9812, 0.8052], ["Mg", 0.4951, 0.7328, 0.6275], ["O", 0.257, 0.9766, 0.5983], ["Si", 0.0565, 0.503, 0.8552], ["Si", 0.8849, 0.0485, 0.8756], ["O", 0.4189, 0.8267, 0.5744], ["O", 0.5109, 0.5111, 0.9254], ["O", 0.1904, 0.451, 0.8482], ["Si", 0.5213, 0.0241, 0.7648], ["Mg", 0.2966, 0.7344, 0.5423], ["O", 0.1399, 0.8378, 0.5441], ["Si", 0.5162, 0.6315, 0.7281], ["O", 0.2548, 0.4371, 0.6118], ["O", 0.075, 0.6456, 0.8645], ["O", 0.5199, 0.9719, 0.475], ["O", 0.741, 0.502, 0.6005], ["O", 0.8028, 0.1629, 0.8862], ["O", 0.4813, 0.0344, 0.6184], ["Si", 0.2199, 0.2951, 0.7035], ["O", 0.9733, 0.7197, 0.5041], ["O", 0.7104, 0.9758, 0.6905], ["O", 0.4494, 0.4776, 0.4716], ["Si", 0.9401, 0.0357, 0.6242], ["Mg", 0.7226, 0.7836, 0.6682], ["O", 0.9707, 0.5548, 0.9656], ["O", 0.1541, 0.6835, 0.9817], ["O", 0.2485, 0.0742, 0.8825], ["O", 0.9067, 0.6222, 0.7323], ["O", 0.8111, 0.273, 0.4769], ["O", 0.7784, 0.3398, 0.8362], ["Si", 0.3549, 0.4219, 0.5053], ["O", 0.2784, 0.9606, 0.9541], ["O", 0.9805, 0.4332, 0.466], ["O", 0.0307, 0.9281, 0.4724], ["O", 0.7336, 0.4541, 0.9561], ["O", 0.3905, 0.7044, 0.7375], ["O", 0.5925, 0.6437, 0.771], ["Si", 0.0659, 0.1907, 0.5614], ["O", 0.2314, 0.6663, 0.5956], ["Si", 0.9817, 0.7402, 0.7191], ["Si", 0.3183, 0.5494, 0.5899], ["O", 0.4796, 0.4895, 0.723], ["O", 0.6248, 0.0975, 0.9772], ["Si", 0.7235, 0.9058, 0.5819], ["Si", 0.0356, 0.4398, 0.9435], ["O", 0.7694, 0.8009, 0.4745], ["Mg", 0.9691, 0.2297, 0.7072], ["Si", 0.5646, 0.2929, 0.5406], ["Mg", 0.2293, 0.125, 0.771], ["O", 0.1813, 0.455, 0.9522], ["O", 0.4158, 0.0448, 0.5418], ["O", 0.0386, 0.8026, 0.7616], ["O", 0.7688, 0.4926, 0.6816], ["Mg", 0.28, 0.7816, 0.946], ["O", 0.037, 0.9299, 0.6113], ["O", 0.9655, 0.4872, 0.6325], ["O", 0.9637, 0.3989, 0.7141], ["O", 0.4519, 0.9568, 0.8947], ["O", 0.1419, 0.1256, 0.447], ["O", 0.8072, 0.001, 0.6088], ["O", 0.4005, 0.2546, 0.6225], ["Mg", 0.0718, 0.5098, 0.6782], ["O", 0.3072, 0.534, 0.5353], ["O", 0.3485, 0.8187, 0.667], ["O", 0.317, 0.4292, 0.7829], ["O", 0.6442, 0.9804, 0.5474], ["O", 0.619, 0.9592, 0.7948], ["O", 0.5761, 0.696, 0.6881], ["O", 0.7822, 0.4459, 0.7641], ["O", 0.1299, 0.5978, 0.4364], ["O", 0.8032, 0.9707, 0.843], ["Mg", 0.4702, 0.657, 0.8981], ["Si", 0.1864, 0.7386, 0.8605], ["O", 0.4249, 0.3346, 0.5373], ["Si", 0.1656, 0.8491, 0.7792], ["O", 0.7576, 0.6205, 0.5271], ["O", 0.0168, 0.0776, 0.8576], ["O", 0.837, 0.687, 0.6412], ["Si", 0.5455, 0.0442, 0.5183], ["O", 0.2958, 0.7068, 0.891], ["O", 0.4525, 0.7528, 0.9552], ["O", 0.9827, 0.3151, 0.9633], ["Si", 0.5205, 0.1757, 0.622], ["Si", 0.0825, 0.8134, 0.4978], ["O", 0.0936, 0.0571, 0.5434], ["O", 0.6028, 0.1813, 0.84], ["O", 0.6456, 0.6532, 0.993], ["O", 0.7608, 0.7803, 0.7998], ["O", 0.0015, 0.4366, 0.8956], ["O", 0.1937, 0.2442, 0.5753], ["O", 0.9258, 0.7835, 0.9592], ["O", 0.4515, 0.5803, 0.6019], ["Si", 0.7515, 0.4927, 0.5517], ["Si", 0.8253, 0.8814, 0.9436], ["O", 0.6447, 0.8301, 0.6137], ["O", 0.1325, 0.8705, 0.875], ["O", 0.5463, 0.3255, 0.98], ["Mg", 0.1945, 0.7588, 0.6454], ["Si", 0.7053, 0.2535, 0.8665], ["Si", 0.6579, 0.6809, 0.8138], ["Si", 0.2637, 0.3509, 0.8221], ["Si", 0.4176, 0.3844, 0.7499], ["Si", 0.8149, 0.4615, 0.8124], ["O", 0.2155, 0.7671, 0.4801], ["O", 0.1862, 0.2368, 0.8114], ["O", 0.5801, 0.1832, 0.5073], ["O", 0.9513, 0.0454, 0.6749], ["Si", 0.3986, 0.9659, 0.5841], ["O", 0.5871, 0.1258, 0.7382], ["O", 0.5204, 0.3202, 0.7791], ["Si", 0.9174, 0.3465, 0.5001], ["Si", 0.8522, 0.4866, 0.7224], ["O", 0.0126, 0.2569, 0.5216]]}, "definitions": "The barrier for holes is the channel's valence edge less the insulator's, and that for electrons is the insulator's conduction edge less the channel's. By our own rule, the glass's valence edge passes over one filled level for every 20 anions, which in oxides usually puts it 0.2 to 0.7 eV under the highest, and with nitrogen can put it further. Its conduction edge passes over up to as many empty levels that are spread over fewer than ten atoms.", "run_times": ["r²SCAN and HSE06 on the channel's crystal in our DFT code (8 atoms): 40 s on 16 vCPUs (AMD EPYC).", "melt, quench and vibrations of the glass with PET-MAD, 6 runs (112 atoms): 4,597 to 8,632 s each on 4 vCPUs (AMD EPYC).", "r²SCAN relaxation of the glass in our DFT code, 6 runs (112 atoms): 106 to 1,488 s each on 16 vCPUs (AMD EPYC, Intel Xeon).", "levels of the glass in our DFT code, once with HSE06 and twice with dielectric-dependent PBE0, 6 runs (112 atoms): 199 to 477 s each on 16 vCPUs (AMD EPYC, Intel Xeon).", "melt and quench of the insulator on the channel with PET-MAD, 10 runs (244 atoms): 1,240 to 1,732 s each on 16 vCPUs (AMD EPYC).", "r²SCAN relaxation of the stack in our DFT code, 10 runs (244 atoms): 248 to 652 s each on 16 vCPUs (AMD EPYC, Intel Xeon)."]}